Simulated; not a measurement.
{"formula": "Tl2Ag2US4", "space_group": "C2/m", "property": "magnetic ground state among collinear orders", "method": {"name": "r²SCAN", "program": "dft", "known_error": "On compounds of Ce, Yb and the actinides in our tests, it told rightly whether a magnet has a net moment or is an antiferromagnet in 29 of 41, and gave moments to 30 of 43 that have no magnetic order. Its competing phases and elements may have used any of our builds. Put on one zero, their energies agreed within 0.13 meV per atom in nine of ten, but about one magnetic run in fifty ended in another state."}, "notes": ["The moments are spins alone, and a site's is that within a sphere whose radius is about 0.4 of its atom's shortest bond.", "A label such as S1 counts that element's sites, in the structure's order.", "The values with spin–orbit coupling rest on a further run, with no atom moved and the spins started along c. All the others leave it out. A small change in an actinide's spin doesn't show that the coupling matters little.", "A partly filled 5f shell has several states in r²SCAN, and a calculation can end in one that is up to 0.1 eV per atom above the lowest, with another gap and another ranking of the magnetic orders.", "The moments on uranium are the spins alone, without the orbital moment, which opposes the spin and is usually as large or larger. The real moments on uranium, and their order, may be quite different, or they may vanish.", "r²SCAN puts the filled 5f levels of uranium too high and the empty ones too low, so the real gap may be much wider than r²SCAN's.", "With spin–orbit coupling a gap in r²SCAN is usually too narrow, so it needn't be nearer the real one than the gap without."], "caution": "Some of these results are doubtful; see the notes after them.", "values": {"magnetic_order": "ferromagnetic", "kind_of_order_is_decided_in_this_method": false, "net_moment_μB_per_formula_unit": 2.0, "magnetisation_T": 0.11, "site_moments_μB": {"U": 1.95, "S1": -0.05, "S2": -0.03}, "with_spin_orbit": {"sizes_of_spin_moments_μB": {"U": 1.83}, "net_spin_moment_μB_per_formula_unit": 1.91}, "without_it_on_the_same_k_points": {"sizes_of_spin_moments_μB": {"U": 1.95}, "net_spin_moment_μB_per_formula_unit": 2.0}, "list_of_orders": [{"order": "spins opposed in none of the U–U pairs at 4.18 Å, all at 7.36 Å and none at 7.88 Å", "energy_meV_per_magnetic_atom": -54}, {"order": "spins opposed in all of the U–U pairs at 4.18 Å, half at 7.36 Å and half at 7.88 Å", "energy_meV_per_magnetic_atom": -48}, {"order": "parallel spins", "energy_meV_per_magnetic_atom": 0}, {"order": "spins opposed in none of the U–U pairs at 4.18 Å, all at 7.36 Å and all at 7.88 Å", "energy_meV_per_magnetic_atom": 0.5}]}, "structure": {"cell": {"a": 14.103, "b": 4.184, "c": 9.482, "beta": 127.77}, "sites": [["Tl", "4i", 0.3795, 0, 0.2767], ["Ag", "4i", 0.3015, 0, 0.6313], ["U", "2a", 0, 0, 0], ["S", "4i", 0.0753, 0, 0.3402], ["S", "4i", 0.349, 0, 0.9366]], "relaxed_in": "r²SCAN", "starting_structure": "a calculated one, made by putting other elements into a structure from the Materials Project or the Crystallography Open Database and relaxing it with the learned potential PET-OMat"}, "ground_state": {"method": "r²SCAN", "program": "dft", "energy_above_hull_meV_per_atom": 0}, "notes_on_the_results": {"notes": ["By their coarse meshes of k-points, the list's energies can be several meV off.", "The magnetic order is undecided, since the lowest states are too close to rank with confidence. One of them has opposed spins and no net moment, and the values are for another.", "This is the lowest state found from six collinear starts. The list's distances and energies, per U, are from rougher runs with fewer k-points, on the structure relaxed from parallel spins. With the two compared states relaxed and with the full k-points, the best other state lies 0.2 meV per U higher. The list leaves out further states, from +0.7 up.", "The rougher runs and the final ones disagree by far more than their k-points explain, so they probably reached different fillings of the orbitals. So the differences from parallel spins in the list aren't couplings of the spins, and the order is in doubt."]}}